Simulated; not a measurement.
{"formula": "Tl2ZrW3O12", "space_group": "R-3m", "property": "refractive index and optical absorption", "method": {"name": "r²SCAN by independent particles, moved to HSE06's gap, without excitons, local fields, phonons or spin–orbit coupling", "program": "dft", "known_error": "In our tests on 54 crystals with direct gaps over 1.2 eV, it missed the refractive index measured below the gap by 3% on average, while Abbe numbers were about a quarter too high, and absorption near the edge was often only half the measured."}, "notes": ["If p, d or f levels of Tl and W form a band edge, spin–orbit coupling mixes them, which can brighten a weak or forbidden transition, though not one that parity forbids, and can shrink the spread between polarisations.", "The onsets share the error of HSE06's gap. In our tests on 25 oxides of early transition metals to which it gave 2 to 4 eV, HSE06 missed the measured gap, mostly an edge of absorption, by 0.4 eV on average, and was usually too wide.", "Coordinates of k are in the reciprocal axes of the conventional cell.", "The remaining notes are on the crystal's structure and ground state.", "In a wide-gap oxide of Ti, V, Nb, Ta, Mo or W, the gap in r²SCAN is typically 0 to 15% below the measured edge of absorption, by our tests.", "With spin–orbit coupling a gap in r²SCAN is usually too narrow, so it needn't be nearer the real one than the gap without."], "caution": "The crystal's structure or ground state is in some doubt; see the notes after the results.", "values": {"refractive_index_at_long_wavelengths": 2.25, "electronic_permittivity": 5.05, "refractive_index_at_589_nm": 2.35, "refractive_index_at_589_nm_by_polarisation": {"across c": 2.33, "along c": 2.38}, "birefringence_at_long_wavelengths": 0.044, "birefringence_at_589_nm": 0.045, "abbe_number": 17, "onset_of_direct_absorption_at_1_per_μm_eV": 4.19, "onset_above_band_gap_eV": 0.19, "onset_of_direct_absorption_at_10_per_μm_eV": 4.56, "direct_absorption_at_589_nm_per_μm": 0, "efficiency_of_an_ideal_solar_cell_0.5_μm_thick_by_direct_absorption_percent": 0.0}, "structure": {"cell": {"a": 7.314, "c": 18.362}, "sites": [["Tl", "6c", 0, 0, 0.3396], ["Zr", "3a", 0, 0, 0], ["W", "9d", 0.5, 0, 0.5], ["O", "18h", 0.1212, 0.8788, 0.1837], ["O", "18h", 0.1337, 0.8663, 0.9335]], "relaxed_in": "r²SCAN", "starting_structure": "a calculated one from the Alexandria database"}, "ground_state": {"method": "r²SCAN", "program": "dft", "energy_above_hull_meV_per_atom": 28, "magnetic_order": "none"}, "notes_on_the_results": {"notes": ["Every transition is moved up by 0.92 eV, which makes the least direct gap 4.01 eV, as in HSE06. That is also its band gap, to within 0.02 eV.", "The transition across r²SCAN's least direct gap, at a point near k = (0.35, 0.35, 0), is weak: its Kane energy 2|p|²/m is 0.01 eV, as a mean over polarisations (0.00 across c and 0.03 along c). The first transition at that point whose mean Kane energy is 1 eV or more lies 0.80 eV higher.", "Some polarisation reaches 1 per μm at 4.18 eV, and at 4.45 eV all of them do, a spread of 0.27 eV. By axis, it is first reached at 4.18 eV across c and 4.45 eV along c.", "Up to 11 eV, the mean ε₂, smoothed by 0.1 eV, has a peak of 14 at 5.2 eV.", "Spin–orbit coupling, which is left out, narrows the band gap by 0.19 eV, but hardly changes the least direct one.", "The remaining notes are on the crystal's structure and ground state.", "Another structure of this formula, one built by analogy with a form of Tl₂ZrTe₃O₁₂, in space group C2, lies 25 meV per atom below the crystal."]}, "run_times": {"this_property": ["HSE06 single point with band energies (18 atoms, 25 k-points, bands at 5 k-points): 41 s on 16 vCPUs (Intel Xeon).", "r²SCAN single point with independent-particle optics (18 atoms, 4×4×4 k-mesh, 155 bands, k·p interpolation between the k-points): 65 s on 4 vCPUs (Intel Xeon).", "r²SCAN single point with independent-particle optics (18 atoms, 4×4×4 k-mesh, 1 k-point for the optics, 50 empty bands): 21 s on 4 vCPUs (Intel Xeon).", "Together these used 17 vCPU-minutes."]}}